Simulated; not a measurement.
{"reaction": "Cr(CO)5(py) → Cr(CO)5 + pyridine", "what": "Loss of py from pentacarbonyl(pyridine)chromium as a neutral molecule, in the gas", "ligands": {"CO": "carbonyl", "py": "pyridine"}, "about": "Each species is calculated as one uncharged molecule in vacuum, in its lowest form found, whatever its form in a real solid, liquid or vapour. Molecules are chosen to fill series, and some have never been made.", "series": ["Loss of py from M(CO)5(py) as a neutral molecule, in the gas", "Loss of L from Cr(CO)5L as a neutral molecule, in the gas"], "method": {"program": "The DFT code, in Gaussian basis sets, with all electrons and scalar relativity (X2C).", "structures": "Shapes, conformers and spins were searched with the learned potential OrbMol-v2. The lowest few of each spin were then relaxed in PBE0-D3(BJ), which also gave the harmonic vibrations. That used x2c-TZVPPall on C and H, and the energies' basis on other atoms.", "energies": "Single points on those structures, each with a search for lower electronic states, in x2c-TZVPPall (quadruple zeta from K on) with added diffuse functions, and with no counterpoise correction. Open shells are unrestricted, and so is a singlet where that lowers it. Each species has the spin that is lowest in ωB97M-V, which is the main method. ωB97M(2) is a double hybrid. Its second-order term can fail badly for a partly filled d shell, above all in the first row.", "CCSD(T)": "On restricted Hartree–Fock orbitals, in x2c-TZVPPall, plus MP2's change on going to x2c-QZVPPall with added diffuse functions. Hf to Hg instead have cc-pwCVTZ-PP and cc-pwCVQZ-PP, with core potentials. The valence is correlated, with any shells just under it, and the rest is frozen. It isn't extrapolated to a complete basis.", "thermal_terms": "An ideal gas at 1 bar, of rigid rotors with PBE0-D3(BJ)'s unscaled harmonic vibrations. The entropy of modes under about 100 cm⁻¹ is damped by Grimme's formula. Only one conformer counts, so entropies and free energies of floppy molecules are rough. All the methods share these terms, and the spin–orbit shift.", "charges_and_bond_orders": "Intrinsic charges and spin populations come from the DFT code's own form of intrinsic atomic orbitals, and bond orders are Wiberg–Mayer indices in similar orbitals.", "spin_orbit_coupling": "Only degenerate radicals' first-order lowering is counted, from their PBE0 orbitals, or for a free atom from the DFT code's built-in PBE atom."}, "check_against_measurements": "On 25 measured binding enthalpies of neutral ligands (mostly CO on transition metals, and amines and ethers on group 13), ωB97M-V is off by a mean of 13 kJ/mol (12%), and misses the marks that were set beforehand. Its changes between like molecules are 52% off, and 23 of the 27 clear ones have the right sign. The other methods' mean errors are PBE0-D3(BJ) 14% (a miss), r²SCAN-D4 17% (a miss), ωB97M(2) 27% (a miss), CCSD(T) 9.9% on 18. CCSD(T)'s leaves out 2 cases with a free Cu atom or opposed spins, withheld by a rule made after this check showed that such values can be far off.", "check_of_the_search": "Of 139 random reactions that were searched again, with 2.5 times the effort and other random starts, 0 of 263 species and 2 of 32 saddles came out over 4 kJ/mol lower. The largest fall in a barrier was 41 kJ/mol (13%). The reaction enthalpies moved by a mean of 0.1 kJ/mol (0.04%). That leaves out 1 whose repeat hadn't ended.", "products_less_reactants": {"enthalpy_at_298_K_kJ_per_mol": {"ωB97M-V": 129.5, "PBE0-D3(BJ)": 138.3, "r²SCAN-D4": 144.2, "ωB97M(2)": 157.3, "CCSD(T)": 150.5}, "agreement": "The 5 values agree on its sign. They span 28 kJ/mol, or 21% of ωB97M-V's.", "its_parts_kJ_per_mol": {"ωB97M-V electronic energy": 137.1, "spin–orbit shift": 0.0, "PBE0-D3(BJ) zero-point energy": -7.1, "heating to 298 K": -0.5}, "PBE0-D3(BJ)_entropy_at_298_K_J_per_mol_K": 174, "ωB97M-V_Gibbs_energy_at_1_bar_kJ_per_mol": {"298 K": 78, "500 K": 40, "700 K": 2}, "D3(BJ)_dispersion's_part_of_PBE0's_value_kJ_per_mol": 23.7}, "the_broken_bond_in_PBE0-D3(BJ)": {"ligand": "py", "distances_Å": {"Cr–N": 2.153}, "bond_order": 0.29, "relaxed_force_constant_N_per_m": 116, "ligand's_intrinsic_charge_e": 0.17, "ligand's_Bader_charge_e": 0.08, "electronic_energy_to_part_the_unrelaxed_fragments_kJ_per_mol": 148, "their_relaxation_afterwards_kJ_per_mol": {"the rest": -1, "the ligand": -1}}, "ceilings_on_the_rate": {"method": "A rough ceiling, as no path was searched: the equilibrium constant, times the rate at which the two products would rejoin if every collision of hard spheres 5 Å across did so, and at most kT/h. A barrier to rejoining, a change of spin or the need to line up makes the real rate lower, perhaps by powers of ten. It's the forward rate alone, in the high-pressure limit, so a small molecule at a reactor's pressure can be far slower, and a surface far faster. The rates aren't checked against measurements, and an error of 10 kJ/mol changes one 8-fold at 300 °C. The methods share their entropies, whose error can be tenfold too, and isn't in the spread.", "200 °C": {"log10_of_the_rate_per_s": {"ωB97M-V": 4.8, "PBE0-D3(BJ)": 3.8, "r²SCAN-D4": 3.1, "ωB97M(2)": 1.7, "CCSD(T)": 2.4}, "spread_across_methods_in_powers_of_ten": 3.1, "in_ωB97M-V": {"set_by": "the products' parting", "ΔH_kJ_per_mol": 127, "log10_of_the_prefactor_of_exp(−ΔH/RT)_per_s": 18.8}}, "300 °C": {"log10_of_the_rate_per_s": {"ωB97M-V": 7.3, "PBE0-D3(BJ)": 6.5, "r²SCAN-D4": 5.9, "ωB97M(2)": 4.8, "CCSD(T)": 5.4}, "spread_across_methods_in_powers_of_ten": 2.5, "in_ωB97M-V": {"set_by": "the products' parting", "ΔH_kJ_per_mol": 126, "log10_of_the_prefactor_of_exp(−ΔH/RT)_per_s": 18.8}}, "400 °C": {"log10_of_the_rate_per_s": {"ωB97M-V": 9.1, "PBE0-D3(BJ)": 8.4, "r²SCAN-D4": 7.9, "ωB97M(2)": 6.9, "CCSD(T)": 7.4}, "spread_across_methods_in_powers_of_ten": 2.2, "in_ωB97M-V": {"set_by": "the products' parting", "ΔH_kJ_per_mol": 124, "log10_of_the_prefactor_of_exp(−ΔH/RT)_per_s": 18.7}}}, "species": [{"species": "Cr(CO)5(py)", "name": "pentacarbonyl(pyridine)chromium", "formula": "C10H5CrNO5", "spin": "singlet", "spins_tried": ["singlet", "triplet", "quintet"], "starts_relaxed": {"by the learned potential": 36, "by DFT, until clearly higher": 4}, "in_PBE0-D3(BJ)": {"bonds_to_the_centre": [{"ligand": "CO", "count": 4, "distances_Å": {"Cr–C": 1.884}, "bond_order": 0.8, "relaxed_force_constant_N_per_m": 235, "ligand's_intrinsic_charge_e": -0.1}, {"ligand": "CO", "count": 1, "distances_Å": {"Cr–C": 1.837}, "bond_order": 0.96, "relaxed_force_constant_N_per_m": 299, "ligand's_intrinsic_charge_e": -0.12}, {"ligand": "py", "count": 1, "distances_Å": {"Cr–N": 2.153}, "bond_order": 0.29, "relaxed_force_constant_N_per_m": 116, "ligand's_intrinsic_charge_e": 0.17}], "angles_degrees": {"C–Cr–C": [89, 91, 178], "C–Cr–N": [91, 180]}, "centre's_charge_e": {"intrinsic": 0.36, "Bader": 1.2}, "dipole_moment_D": 7.15, "highest_filled_level_eV": -6.24, "orbital_gap_eV": 4.25, "zero_point_energy_kJ_per_mol": 353.8, "entropy_at_298_K_J_per_mol_K": 538, "strongest_harmonic_infrared_bands_[cm⁻¹,km/mol]": [[705, 255], [721, 165], [2046, 1007], [2055, 3984], [2168, 184]], "atoms_Å": "Cr 0.000 0.000 0.000; C -1.757 -0.134 0.666; O -2.839 -0.201 1.026; C -0.692 0.504 -1.626; O -1.125 0.818 -2.640; C -0.095 -1.797 -0.557; O -0.170 -2.871 -0.936; C 1.730 0.154 -0.730; O 2.758 0.259 -1.215; C 0.068 1.817 0.494; O 0.091 2.929 0.751; C 0.356 -0.065 3.048; C 0.848 -0.415 4.291; C 1.861 -1.354 4.372; C 2.339 -1.904 3.195; C 1.790 -1.497 1.994; N 0.811 -0.590 1.905; H -0.435 0.667 2.956; H 0.435 0.049 5.176; H 2.269 -1.651 5.330; H 3.129 -2.643 3.195; H 2.145 -1.911 1.059"}}, {"species": "Cr(CO)5", "name": "pentacarbonylchromium", "formula": "C5CrO5", "spin": "singlet", "spins_tried": ["singlet", "triplet", "quintet"], "starts_relaxed": {"by the learned potential": 40, "by DFT, until clearly higher": 3}, "in_PBE0-D3(BJ)": {"bonds_to_the_centre": [{"ligand": "CO", "count": 4, "distances_Å": {"Cr–C": 1.893}, "bond_order": 0.79, "relaxed_force_constant_N_per_m": 225, "ligand's_intrinsic_charge_e": -0.07}, {"ligand": "CO", "count": 1, "distances_Å": {"Cr–C": 1.82}, "bond_order": 1.06, "relaxed_force_constant_N_per_m": 303, "ligand's_intrinsic_charge_e": -0.09}], "angles_degrees": {"C–Cr–C": [90, 179]}, "centre's_charge_e": {"intrinsic": 0.38, "Bader": 1.15}, "dipole_moment_D": 2.3, "highest_filled_level_eV": -7.08, "orbital_gap_eV": 3.7, "zero_point_energy_kJ_per_mol": 112.5, "entropy_at_298_K_J_per_mol_K": 430, "strongest_harmonic_infrared_bands_[cm⁻¹,km/mol]": [[463, 109], [682, 174], [701, 89], [2059, 860], [2081, 4323]], "atoms_Å": "Cr 0.000 0.000 0.000; C 1.654 0.601 -0.699; O 2.616 0.977 -1.177; C -0.803 0.420 -1.579; O -1.307 0.685 -2.572; C -1.668 -0.594 0.671; O -2.698 -0.934 1.015; C -0.367 1.746 0.633; O -0.617 2.809 0.955; C 0.353 -1.739 -0.661; O 0.535 -2.766 -1.116"}}, {"species": "pyridine", "name": "pyridine", "formula": "C5H5N", "smiles": "c1ccncc1", "spin": "singlet"}], "run_times": ["search over shapes, conformers and spins, with the learned potential OrbMol-v2, 3 runs (11 to 22 atoms): 12 to 209 s each on 4 vCPUs (AMD EPYC).", "PBE0-D3(BJ) relaxations and vibrations, in the DFT code (22 atoms): 3,851 s on 16 vCPUs (Intel Xeon).", "single points in four functionals, with PBE0's charges and bond orders, in the DFT code (22 atoms): 225 s on 16 vCPUs (AMD EPYC).", "PBE0-D3(BJ) relaxations and vibrations, in the DFT code (11 atoms): 739 s on 8 vCPUs (AMD EPYC).", "single points in four functionals, with PBE0's charges and bond orders, in the DFT code (11 atoms): 358 s on 8 vCPUs (AMD EPYC).", "PBE0-D3(BJ) relaxations and vibrations, in the DFT code (11 atoms): 23 s on 4 vCPUs (AMD EPYC).", "single points in four functionals, with PBE0's charges and bond orders, in the DFT code (11 atoms): 44 s on 4 vCPUs (AMD EPYC).", "CCSD(T) in a triple-zeta basis, and MP2 in a quadruple-zeta one, in the DFT code (22 atoms): 87 s on one H200.", "CCSD(T) in a triple-zeta basis, and MP2 in a quadruple-zeta one, in the DFT code, 2 runs (11 atoms): 17 to 528 s each on 16 vCPUs (AMD EPYC).", "PBE0-D3(BJ) single points of the two unrelaxed fragments, in the DFT code (11 atoms): 22 s on 8 vCPUs (AMD EPYC)."]}